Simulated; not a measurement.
{"formula": "BPO4", "space_group": "P3_121", "property": "large polarons", "method": {"name": "r²SCAN, by Fröhlich's model and Feynman's solution of it, from the band masses, the Born charges and the vibrations at Γ", "program": "dft", "known_error": "In our tests on six simple semiconductors and halides, the electrons' coupling lay within 20% of the value that follows from measurements in five (listed by Devreese, arXiv:cond-mat/0004497) and was half of it in CuCl (whose measured phonon we took from memory), and holes, edges of d or f bands and compounds of Pb, Bi or Po weren't tested."}, "notes": ["Masses are in electron masses, at the polar phonons' energy from each band edge, and α is the Fröhlich coupling. The model leaves out short-range forces, which can trap a carrier whatever its α.", "Here k is in the reciprocal vectors of the cell that is given.", "The remaining notes are on the crystal's structure and ground state.", "A real form can lie above another if it is made at high pressure or temperature. DFT can also misrank two forms, as r²SCAN puts rutile above anatase, and hcp Co above bcc.", "The gap in r²SCAN is typically 20 to 30% too narrow, by our tests."], "caution": "The crystal's structure or ground state is in some doubt; see the notes after the results.", "structure": {"cell": {"a": 4.477, "c": 9.943}, "sites": [["B", "3a", 0.4661, 0, "1/3"], ["P", "3b", 0.4654, 0, "5/6"], ["O", "6c", 0.1232, 0.7183, 0.7764], ["O", "6c", 0.1358, 0.7293, 0.2812]], "relaxed_in": "r²SCAN", "starting_structure": "a measured one from the Crystallography Open Database"}, "values": {"electron_frohlich_coupling": 1.5, "electron_polaron_binding_meV": 202, "electron_polaron_mass_m_e": 0.76, "hole_frohlich_coupling": 4.23, "hole_polaron_binding_meV": null, "hole_polaron_mass_m_e": null, "mean_longitudinal_polar_phonon_meV": 132}, "ground_state": {"method": "r²SCAN", "program": "dft", "energy_above_hull_meV_per_atom": 27, "magnetic_order": "none"}, "notes_on_the_results": {"notes": ["ε∞ is 2.69 and ε₀ is 5.62, and 1/ε∞ − 1/ε₀, as a mean over directions, is 0.194. The longitudinal polar modes that screen most lie between 75 and 162 meV.", "Electrons, at Γ: the conductivity mass is 0.58, and α uses ⟨√m⟩² = 0.56. Summed over the polar modes, α is 1.50, and with a mean phonon of 132 meV the length √(ħ/2mω) is 7.2 Å. The polaron is bound by 202 meV, and its mass is 0.76.", "Holes, at K: the conductivity mass is 5.8, and α uses ⟨√m⟩² = 4.5. Summed over the polar modes, α is 4.23, and with a mean phonon of 132 meV the length √(ħ/2mω) is 2.5 Å. The polaron is bound by 593 meV, and its mass is 19. With the band's anisotropy, the coupling adds to the polaron's mass, to first order, as α = 5.10 would in a round band. By direction and band, the masses run from about 1.3 to 8.9 or more, so one mass stands for them only roughly. The polaron's binding and mass count as no value, and α is rough, since the length is too short for a model that treats the crystal as a continuum. Many carriers would lie further from the edge than the band was followed, so the conductivity mass and the polaron's mass are rough. Another valley at a point near k = (0, 0.3, 0.38), 0.06 eV further from the gap, is left out.", "Each band within 0.12 eV of an edge is calculated out to 0.4 Å⁻¹ from it, and interpolated smoothly between the calculated directions. The conductivity mass is from the carriers' mean squared speed in those bands, by Boltzmann's weights. Their kT is set to two fifths of the phonons' energy, so that a parabolic band's current would be carried at that energy.", "For the coupling and the range of masses, a band is taken as a parabola in each direction, which understates α and the polaron's mass where it flattens further out. Where it doesn't reach the phonons' energy, the parabola is fitted where it comes nearest to that, and is rough. In the coupling, a split-off band counts by its Boltzmann factor at 300 K, or is left out if it's over 0.04 eV away and flat in some direction. A polaron's mass is the conductivity mass times the factor that Feynman's whole solution gives for the ellipsoid that best fits its band.", "The remaining notes are on the crystal's structure and ground state.", "The crystal lies 27 meV per atom above another structure of this formula, a measured one (COD 1010299) in space group I-4."]}, "run_times": {"this_property": ["r²SCAN DFPT Γ-point phonons, permittivity and Born charges with their ground state (18 atoms, 75 k-points, further k-points of its own for the field's response): 26 s on 16 vCPUs (AMD EPYC).", "r²SCAN single point with band energies, 4 runs (18 atoms, 75 k-points): from 12 s (bands at 15 k-points) to 22 s (bands at 56 k-points) on 4 vCPUs (AMD EPYC), summing to 59 s.", "r²SCAN single point with band energies (18 atoms, 75 k-points, bands at 70 k-points): 10 s on 16 vCPUs (AMD EPYC).", "Together these used 14 vCPU-minutes."]}}